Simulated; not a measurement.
{"formula": "LaRu4P12", "space_group": "Im-3", "property": "relaxed structure and ground state", "method": {"name": "revPBE", "program": "dft", "in_general": "The crystal is relaxed with density functional theory in a plane-wave PAW code, using revPBE, a GGA functional, with spin. DFT starts from a learned potential's guess (PET-MAD or PET-OMat) where that lies near the starting structure, and from the starting structure too where the guess goes far. A few collinear magnetic orders are tried wherever a moment survives, and the relaxation keeps the starting symmetry unless such an order lowers it. All this is at 0 K, for perfectly ordered crystals, without zero-point energy, spin–orbit coupling, a Hubbard U or long-range dispersion forces."}, "values": {"volume_Å3_per_atom": 15.85, "density_g_per_cm3": 5.64, "formation_energy_eV_per_atom": -0.665, "band_gap_eV": 0.0, "magnetic_order": "none"}, "structure": {"cell": {"a": 8.137}, "sites": [["La", "2a", 0, 0, 0], ["Ru", "8c", 0.25, 0.25, 0.25], ["P", "24g", 0, 0.1443, 0.3579]], "relaxed_in": "revPBE", "starting_structure": "a calculated one from the Materials Project", "before_relaxation": {"space_group": "Im-3", "cell": {"a": 8.08}, "sites": [["La", "2a", 0, 0, 0], ["Ru", "8c", 0.25, 0.25, 0.25], ["P", "24g", 0, 0.1437, 0.3586]]}}, "notes_on_the_results": {"notes": ["Relaxed LaRu₄P₁₂: space group Im-3, 17 atoms in the primitive cell, 15.85 Å³ per atom, 5.64 g/cm³", "Neighbours: La has 12 P at 3.14 Å and 8 Ru at 3.52 Å. Ru has 6 P at 2.38 Å and 2 La at 3.52 Å [RuP₆ octahedron, angles 82 to 98°]. P has 2 P at 2.31 and 2.35 Å, 2 Ru at 2.38 Å and 1 La at 3.14 Å.", "Formation energy: −0.665 eV per atom, from double hcp La (space group P6_3/mmc), hcp Ru (space group P6_3/mmc) and black P (space group Cmce; measured enthalpies usually start from red P or else from white P, which lies higher).", "Magnetism: no moments survive from a start with parallel spins.", "Band gap (revPBE): none, so it is a metal. The density of states at the Fermi level, averaged over about 0.1 eV, is 0.29 per eV per atom."]}, "run_times": {"this_calculation": ["revPBE single point, 4 runs (17 atoms): from 8 s (5×5×5 k-mesh, light settings) to 14 s (32 k-points, spin-polarised) on 4 vCPUs (Intel Xeon), summing to 46 s.", "revPBE relaxation (17 atoms, 6×6×6 k-mesh, 5 steps): 14 s on 16 vCPUs (AMD EPYC).", "revPBE single point with band energies (17 atoms, 6×6×6 k-mesh, bands at 57 k-points): 10 s on 4 vCPUs (AMD EPYC).", "Together these used 7.5 vCPU-minutes."]}}